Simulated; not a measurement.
{"formula": "Cs2Hg3S4", "space_group": "Ibam", "property": "band gap under pressure", "method": {"name": "r²SCAN+rVV10, from cells of slightly less and more volume with the shape and atoms relaxed, at 0 K", "program": "dft", "known_error": "In our tests of r²SCAN on nine mostly stiff crystals without moments, the gap's dE/d ln V was on average 1.0 eV from the measured one and its dE/dP 7 meV per GPa, though a soft crystal's error per GPa can be many times that."}, "notes": ["The slopes leave out spin–orbit coupling, which can change them.", "The remaining notes are on the crystal's structure and ground state.", "The gap in r²SCAN+rVV10 is typically 20 to 30% too narrow, by our tests."], "values": {"gap_slope_with_pressure_meV_per_GPa": 54.1, "gap_slope_with_log_volume_eV": -1.51, "least_direct_gap_slope_with_log_volume_eV": -1.4, "hydrostatic_bulk_modulus_GPa": 27.9}, "structure": {"cell": {"a": 6.252, "b": 11.627, "c": 14.379}, "sites": [["Cs", "8j", 0.2407, 0.3799, 0], ["Hg", "4a", 0, 0, 0.25], ["Hg", "8g", 0, 0.3431, 0.25], ["S", "16k", 0.2215, 0.1326, 0.1414]], "relaxed_in": "r²SCAN+rVV10", "starting_structure": "a measured one from the Crystallography Open Database"}, "ground_state": {"method": "r²SCAN+rVV10", "program": "dft", "energy_above_hull_meV_per_atom": 0, "band_gap_eV": 2.26, "band_gap_with_spin_orbit_eV": 2.25, "magnetic_order": "none"}, "notes_on_the_results": {"notes": ["With 2% less and more volume (steps of 0.02 in ln V), and the shape and atoms relaxed, the pressure changes by +0.59 and −0.53 GPa, which is a bulk modulus of 27.9 GPa. Each 1% of volume changes a by 0.35%, b by 0.29% and c by 0.35%.", "The r²SCAN+rVV10 gap changes by +30 meV when squeezed and by −31 meV when stretched, so dE/d ln V is −1.51 eV and dE/dP is 54.1 meV per GPa.", "The least direct gap changes by +27 meV when squeezed and by −29 meV when stretched, so its dE/d ln V is −1.40 eV and its dE/dP is 50.3 meV per GPa."]}, "run_times": {"this_property": ["r²SCAN+rVV10 relaxation in a fixed cell, 6 runs (18 atoms, 80 k-points): from 10 s (1 step) to 25 s (3 steps) on 16 vCPUs (AMD EPYC), summing to 1.8 min.", "r²SCAN+rVV10 single point with band energies, 3 runs (18 atoms, 24 k-points, bands at 42 k-points): 12 to 20 s each on 16 vCPUs (AMD EPYC), summing to 47 s.", "Together these used 41 vCPU-minutes."]}}